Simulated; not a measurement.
{"property": "formation energy and charge levels of a defect in a 2D semiconductor or insulator", "host": "monolayer MoS₂ (2H)", "formula": "MoS2", "defect": "an adatom of C", "symbol": "C_ad", "series": ["Adatoms on monolayer MoS₂, with what is put in changing", "Monolayers with C as an adatom, with the host changing", "C_ad in monolayer MoS₂, with the biaxial strain changing"], "method": "Plane-wave PAW DFT in our DFT code, on a free-standing monolayer that repeats only in its plane, with no symmetry and no vibrations. r²SCAN+rVV10 made 133 rough relaxations in a cell of 48 sites at one k-point, from different sites, remade bonds, random moves and net spins, and from the lowest neutral shapes among 120 relaxations in the learned potential PET-MAD and in another. r²SCAN+rVV10 relaxed the lowest few at each charge in the main cell of 108 sites at Γ, and HSE06, which has no dispersion here, relaxed the lowest few of those, and each charge's shape at the next. r²SCAN+rVV10 also tried HSE06's lowest. rev-vdW-DF2 relaxed only r²SCAN+rVV10's lowest, or failing that HSE06's. Each of these three functionals has its own lattice, which is held. Forces were brought under 0.025 eV/Å. The charges from −2 to +2 were tried. The screened hybrid is a single point on HSE06's structure. It is r²SCAN with a share of exact exchange that follows the sheet's calculated screening, from 6% at short range to 100% at long range. Spin–orbit coupling is only in the values that name it, which are single points with any moment along the normal. Each listed charge's lowest state in the main cell was tested by our DFT code's search for lower electronic states. A charged cell is corrected to a lone defect by our own form of the dielectric-slab correction (after Komsa and others, Phys. Rev. X 4, 031044), with r²SCAN+rVV10's static polarisabilities and the far atoms' potentials.", "lab_check_and_known_error": "This kind missed its lab check for levels, sites and ionisation energies, and passed it for the type of doping. The levels were measured by tunnelling in Mo and W dichalcogenides on substrates, while these sheets are free, and are themselves uncertain by 0.1 to 0.35 eV. With spin–orbit shifts added, HSE06's one-electron levels missed 21 measured depths by 0.30 eV on average (14% of the gap, against a mark of 10%), mostly by being shallower, and ordered 87% of clearly different pairs rightly. Its charge transition levels missed 12 by 0.29 eV (15%), the screened hybrid's by 0.27 (14%), and both ordered only 55% rightly. HSE06 had the measured type of doping in 24 of 26 cases, and the site, shape or spin in 10 of 14, some of them measured on thicker crystals, and two hosts' ionisation energies missed by 3% on average. Before doubtful measurements were set aside those were 25 of 29, 10 of 15 and, for three hosts, 6%. No formation energy was checked against a measurement. In r²SCAN+rVV10, and mostly in Mo and W dichalcogenides, a cell about twice as large moved formation energies and levels by 0.02 eV on average (under 1% of the mean energy or gap), though a shallow carrier's can move by 0.2. In that functional VASP repeated 49 formation energies to 0.02 eV on average (0.7% of their mean size), and 99 levels to under 0.01 eV (0.3% of the gap). In 59 cases from across this kind, a search with three times the starts found an HSE06 state that was over 0.1 eV lower (4% of a typical gap) at 10 of 195 charges, by up to 0.85 eV, though at none in a Mo or W dichalcogenide.", "definitions": "A defect counts as named while its guests stay near their sites and no other atom leaves its own by most of a bond. Other defects of the same atoms, such as swaps, weren't searched in full. Charge transition levels are thermodynamic, between the lowest shapes and spins found at each charge, and include the weakly screened energy of charging a sheet in vacuum. Of the band gaps, only the screened hybrid's and G₀W₀'s have that energy too, so a level just beyond another method's edge (a negative depth) can be inside a free sheet's gap. The screened hybrid's depths can be a few tenths of an eV too large, as its gap is mostly wider than G₀W₀'s and lacks spin–orbit coupling. A substrate or a dielectric would narrow the gap, and make donors and acceptors shallower. A carrier spreads over the cell if its mean weight on the outer half of the atoms is over 60% of that on all. A charge that is only such a carrier isn't counted, and a method that doesn't hold a charge has no value for its levels. A defect that is positive at mid-gap acts as a donor, and one that is negative as an acceptor, while a neutral one may still be a deep trap. There two charges are given where a level lies within 0.1 eV, and a neutral defect's spread carrier counts as given up. The screening length is 2π times the in-plane polarisability. One-electron levels are Kohn–Sham eigenvalues above that method's valence band, aligned by the far atoms with no charge correction. They're among the ten bands on either side of the last filled one, less those that spread over the cell. Without spin or spin–orbit coupling each holds two electrons. HSE06's solid reservoirs have r²SCAN+rVV10's cells, which are scaled to its own minimum unless they hold layers, chains or molecules. In a limit that is rich in one of the host's elements, the monolayer sets the other's, and no further compound is considered. A method in which the monolayer is unstable against its elements has no such limits. Heights count from the bent sheet, and nearest atoms are in Å from the defect's middle, with z along the normal. Moments are Hirshfeld's. A small v is a vacancy.", "notes": ["In HSE06 and r²SCAN+rVV10 neutral C_ad is metastable, since the same atoms are lower as another defect, which is described at the end. No barrier between them was calculated, and no other neutral value is of that form.", "C_ad(+1) is counted, in r²SCAN+rVV10 and the runs that start from it, with another shape. There: One C lies 1.47 Å from the sheet's middle plane, with 1 S at 1.61 Å and 2 Mo at 1.98 and 2.41 Å. Of the host's atoms, these have drawn apart: Mo–S from 2.40 to 3.36 Å.", "In HSE06 the level to the charge -2 lies well inside the conduction band, and isn't listed."], "host_values": {"lattice_constants_Å": {"HSE06": [3.15], "r²SCAN+rVV10": [3.172], "rev-vdW-DF2": [3.17]}, "bonds_in_HSE06_Å": {"Mo–S": [2.39]}, "band_gap_eV": {"HSE06": 2.22, "screened hybrid": 2.75, "r²SCAN+rVV10": 1.77, "rev-vdW-DF2": 1.73, "r²SCAN+rVV10 with spin–orbit coupling": 1.73, "G₀W₀ from r²SCAN, on HSE06's structure": 2.49}, "valence_band_from_the_vacuum_eV": {"HSE06": -6.38, "screened hybrid": -6.66, "r²SCAN+rVV10": -6.16, "rev-vdW-DF2": -6.16, "r²SCAN+rVV10 with spin–orbit coupling": -6.12}, "static_screening_length_in_r²SCAN+rVV10_Å": 42.2, "formation_energy_eV_per_formula_unit": {"HSE06": -2.92, "r²SCAN+rVV10": -2.78, "rev-vdW-DF2": -2.68}}, "formation_energy_when_neutral_eV": {"caution": "Some of these results are doubtful; see the notes after them.", "from graphite": {"HSE06": 5.38, "r²SCAN+rVV10": 5.43, "rev-vdW-DF2": 5.44}, "notes_on_the_results": {"caution": ["At the charge 0 the adatom has sunk in and pushed the atom under it towards the other face, nearly as a split interstitial, so this isn't a plain adatom's value. At the charge 0 the same atoms were 1.9 eV lower as another defect, in HSE06, which isn't counted."]}}, "energy_released_as_the_free_neutral_atom_joins_the_sheet_eV": {"HSE06": 2.3, "r²SCAN+rVV10": 2.28, "rev-vdW-DF2": 2.38}, "charge_with_the_Fermi_level_at_mid_gap": {"HSE06": "0", "screened hybrid": "0", "r²SCAN+rVV10": "0", "rev-vdW-DF2": "0"}, "charges_stable_within_the_gap": {"HSE06": [1, 0], "screened hybrid": [2, 1, 0, -1]}, "charge_transition_levels": [{"transition": "(+2/+1)", "caution": "Some of these results are doubtful; see the notes after them.", "from_the_vacuum_eV": {"HSE06": -6.54, "screened hybrid": -6.5, "r²SCAN+rVV10": -6.47, "rev-vdW-DF2": -6.45, "r²SCAN+rVV10 with spin–orbit coupling": -6.47}, "above_the_valence_band_eV": {"HSE06": -0.17, "screened hybrid": 0.16, "r²SCAN+rVV10": -0.31, "rev-vdW-DF2": -0.29, "r²SCAN+rVV10 with spin–orbit coupling": -0.35}, "below_the_conduction_band_eV": {"HSE06": 2.39, "screened hybrid": 2.59, "r²SCAN+rVV10": 2.08, "rev-vdW-DF2": 2.02, "r²SCAN+rVV10 with spin–orbit coupling": 2.08}, "notes_on_the_results": {"caution": ["At the charge +1, r²SCAN+rVV10 has another shape or spin than HSE06, and rev-vdW-DF2 starts from that. At the charge +2 the same atoms were 0.5 eV lower as another defect, in r²SCAN+rVV10's rough search, which isn't counted."]}}, {"transition": "(+1/0)", "caution": "Some of these results are doubtful; see the notes after them.", "from_the_vacuum_eV": {"HSE06": -5.6, "screened hybrid": -5.59, "r²SCAN+rVV10": -5.58, "rev-vdW-DF2": -5.48, "r²SCAN+rVV10 with spin–orbit coupling": -5.58}, "above_the_valence_band_eV": {"HSE06": 0.78, "screened hybrid": 1.07, "r²SCAN+rVV10": 0.58, "rev-vdW-DF2": 0.68, "r²SCAN+rVV10 with spin–orbit coupling": 0.54}, "below_the_conduction_band_eV": {"HSE06": 1.44, "screened hybrid": 1.69, "r²SCAN+rVV10": 1.19, "rev-vdW-DF2": 1.05, "r²SCAN+rVV10 with spin–orbit coupling": 1.19}, "notes_on_the_results": {"caution": ["At the charge 0 the adatom has sunk in and pushed the atom under it towards the other face, nearly as a split interstitial, so this level may join two forms. At the charge +1, r²SCAN+rVV10 has another shape or spin than HSE06, and rev-vdW-DF2 starts from that. At the charge 0 the same atoms were 1.9 eV lower as another defect, in HSE06, which isn't counted."]}}, {"transition": "(0/-1)", "caution": "Some of these results are doubtful; see the notes after them.", "from_the_vacuum_eV": {"HSE06": -4.09, "screened hybrid": -4.09, "r²SCAN+rVV10": -4.16, "rev-vdW-DF2": -4.33, "r²SCAN+rVV10 with spin–orbit coupling": -4.16}, "above_the_valence_band_eV": {"HSE06": 2.28, "screened hybrid": 2.57, "r²SCAN+rVV10": 2.0, "rev-vdW-DF2": 1.83, "r²SCAN+rVV10 with spin–orbit coupling": 1.96}, "below_the_conduction_band_eV": {"HSE06": -0.06, "screened hybrid": 0.18, "r²SCAN+rVV10": -0.23, "rev-vdW-DF2": -0.1, "r²SCAN+rVV10 with spin–orbit coupling": -0.23}, "notes_on_the_results": {"caution": ["At the charges 0 and -1 the adatom has sunk in and pushed the atom under it towards the other face, nearly as a split interstitial, so this isn't a plain adatom's value. At the charge 0 the same atoms were 1.9 eV lower as another defect, in HSE06, which isn't counted. At the charge -1 the same atoms were 3.0 eV lower as another defect, in r²SCAN+rVV10's rough search, which may be this same form."]}}], "agreement_of_the_methods": "HSE06, r²SCAN+rVV10 and rev-vdW-DF2 agree on the sign of the formation energy from the elements, and span 0.06 eV, or 1% of the largest. HSE06, screened hybrid, r²SCAN+rVV10 and rev-vdW-DF2 agree on its charge at mid-gap. From the vacuum, the 4 functionals' (+2/+1) levels span 0.09 eV, or 4% of HSE06's gap. From the vacuum, the 4 functionals' (+1/0) levels span 0.12 eV, or 5% of HSE06's gap. From the vacuum, the 4 functionals' (0/-1) levels span 0.24 eV, or 11% of HSE06's gap.", "states": [{"charge": 2, "method": "HSE06", "net_spin_μB": 0, "structure": "One C lies 0.31 Å beyond the sheet's outer plane of atoms, in line with a site of Mo along the normal, with 3 S at 1.80 Å and 1 Mo at 2.04 Å.", "Bader_charges_e": ["C -0.55"], "one_electron_levels_in_the_gap_eV": {"HSE06": ["1.41 (×2): empty, 62% on Mo, 34% on S", "2.10 (×2): empty, 56% on Mo, 41% on S"], "r²SCAN+rVV10 with spin–orbit coupling": ["0.91 (×4): empty", "1.53 (×4): empty"]}, "charge_correction_eV": 3.07, "nearest_atoms": ["C 0.00 0.00 1.86", "S 1.55 -0.89 1.70", "S -1.55 -0.89 1.70", "S 0.00 1.79 1.70", "Mo 0.00 0.00 -0.17", "Mo -1.59 2.69 0.00", "Mo 1.53 -2.72 0.00", "Mo 3.13 0.04 0.00", "Mo 1.59 2.69 0.00", "Mo -3.13 0.04 0.00", "Mo -1.53 -2.72 0.00", "S 3.18 1.84 1.56", "S -3.18 1.84 1.56", "S 0.00 -3.68 1.56"]}, {"charge": 1, "method": "HSE06", "net_spin_μB": 1, "structure": "One C lies 0.09 Å beyond the sheet's outer plane of atoms, in line with a site of Mo along the normal, with 3 S at 1.77 (×2) and 1.81 Å and 1 Mo at 2.02 Å.", "largest_moments_μB": ["Mo 0.72"], "Bader_charges_e": ["C -0.60"], "one_electron_levels_in_the_gap_eV": {"HSE06": ["0.35: up, filled, 63% on Mo, 35% on S", "1.58: up, empty, 62% on Mo, 34% on S", "1.77: down, empty, 63% on Mo, 34% on S", "1.99: down, empty, 64% on Mo, 33% on S"], "r²SCAN+rVV10 with spin–orbit coupling": ["0.34: filled", "1.29: empty", "1.36: empty", "1.57 (×2): empty", "1.61: empty"]}, "charge_correction_eV": 0.77, "nearest_atoms": ["C 0.00 0.00 1.59", "S 1.56 -0.83 1.73", "S -1.56 -0.83 1.73", "S 0.00 1.81 1.55", "Mo 0.00 0.12 -0.43", "Mo -1.55 -2.63 -0.03", "Mo 1.55 -2.63 -0.03", "Mo -3.12 0.11 -0.03", "Mo 3.13 0.11 -0.03", "S 0.00 -3.56 1.52", "Mo -1.61 2.80 -0.06", "Mo 1.61 2.80 -0.06", "S -3.16 1.92 1.51", "S 3.16 1.92 1.51"], "next_states_found": [{"higher_by_eV": {"HSE06": 0.22}, "net_spin_μB": 1, "structure": "One C lies 1.48 Å from the sheet's middle plane, with 1 S at 1.61 Å and 2 Mo at 1.98 and 2.41 Å. Of the host's atoms, these have drawn apart: Mo–S from 2.39 to 3.34 Å."}]}, {"charge": 0, "method": "HSE06", "net_spin_μB": 2, "structure": "One C lies 1.48 Å from the sheet's middle plane, in line with a site of Mo along the normal, with 3 S at 1.79 Å and 1 Mo at 2.04 Å. Of the host's atoms, these have drawn apart: Mo–S from 2.39 to 2.89 Å (×3).", "largest_moments_μB": ["Mo 1.36"], "Bader_charges_e": ["C -0.59"], "one_electron_levels_in_the_gap_eV": {"HSE06": ["0.06: up, filled, 54% on Mo, 42% on S", "0.63 (×2): up, filled, 64% on Mo, 34% on S", "0.09: down, filled, 54% on Mo, 41% on S, 5% on C"], "r²SCAN+rVV10 with spin–orbit coupling": ["0.08: filled", "0.11: filled", "0.74 (×2): filled", "1.69: empty"]}, "nearest_atoms": ["C 0.00 0.00 1.38", "S 0.00 1.77 1.62", "S 1.53 -0.88 1.62", "S -1.53 -0.88 1.62", "Mo 0.00 0.00 -0.66", "Mo 1.57 -2.73 -0.08", "Mo 3.15 0.01 -0.08", "Mo -3.15 0.01 -0.08", "Mo -1.57 -2.73 -0.08", "Mo -1.58 2.72 -0.08", "Mo 1.58 2.72 -0.08", "S 3.14 1.81 1.48", "S -3.14 1.81 1.48", "S 0.00 -3.63 1.48"]}, {"charge": -1, "method": "HSE06", "net_spin_μB": 1, "structure": "One C lies 1.46 Å from the sheet's middle plane, in line with a site of Mo along the normal, with 3 S at 1.78 Å and 1 Mo at 2.05 Å. Of the host's atoms, these have drawn apart: Mo–S from 2.39 to 3.08 Å.", "largest_moments_μB": ["Mo 1.06", "Mo -0.17", "Mo -0.17", "Mo 0.06", "Mo 0.06"], "Bader_charges_e": ["C -0.60"], "one_electron_levels_in_the_gap_eV": {"HSE06": ["0.05: up, filled, 68% on Mo, 31% on S", "0.25: up, filled, 60% on Mo, 37% on S", "0.74: up, filled, 63% on Mo, 32% on S, 5% on C", "1.06: up, filled, 65% on Mo, 33% on S", "0.18: down, filled, 53% on Mo, 41% on S, 5% on C", "1.37: down, filled, 67% on Mo, 31% on S"], "r²SCAN+rVV10 with spin–orbit coupling": ["0.25 (×2): filled", "0.90: filled", "1.10: filled", "1.36: filled"]}, "charge_correction_eV": 0.76, "nearest_atoms": ["C 0.00 0.00 1.36", "S -0.02 1.77 1.59", "S 1.52 -0.90 1.59", "S -1.53 -0.88 1.64", "Mo 0.23 0.13 -0.68", "Mo -3.14 0.03 -0.05", "Mo -1.54 -2.73 -0.05", "Mo -1.61 2.75 -0.08", "Mo 1.57 -2.77 -0.08", "Mo 1.48 2.80 -0.12", "Mo 3.17 -0.12 -0.12", "S 3.07 1.77 1.40", "S -1.62 -0.93 -1.67", "S -3.15 1.83 1.50", "S 0.01 -3.65 1.50"]}], "lowest_neutral_shapes_of_the_search": [{"method": "r²SCAN+rVV10, roughly, in the small cell", "above_the_lowest_eV": 0.0, "net_spin_μB": 2, "structure": "One C lies 1.51 Å from the sheet's middle plane, in line with a site of Mo along the normal, with 3 S at 1.80 Å and 1 Mo at 2.05 Å. Of the host's atoms, these have drawn apart: Mo–S from 2.40 to 2.89 Å and Mo–S from 2.40 to 2.90 Å (×2)."}, {"method": "r²SCAN+rVV10, roughly, in the small cell", "above_the_lowest_eV": 0.28, "net_spin_μB": 0, "structure": "One C lies 0.17 Å beyond the sheet's outer plane of atoms, with 1 S at 1.62 Å and 2 Mo at 2.13 and 2.52 Å. Of the host's atoms, these have drawn apart: Mo–S from 2.40 to 3.20 Å."}, {"method": "r²SCAN+rVV10, roughly, in the small cell", "above_the_lowest_eV": 0.34, "net_spin_μB": 0, "structure": "One C lies 1.43 Å from the sheet's middle plane, bridging two atoms, with 2 S at 1.66 and 1.79 Å and 2 Mo at 2.03 and 2.41 Å. Of the host's atoms, these have drawn apart: Mo–S from 2.40 to 3.24 Å."}, {"method": "r²SCAN+rVV10, roughly, in the small cell", "above_the_lowest_eV": 0.38, "net_spin_μB": 0, "structure": "One C lies 0.21 Å beyond the sheet's outer plane of atoms, in line with a site of Mo along the normal, with 3 S at 1.74 and 1.85 (×2) Å and 1 Mo at 2.07 Å. Of the host's atoms, these have drawn apart: Mo–S from 2.40 to 3.01 Å."}], "the_same_neutral_atoms_as_another_defect": {"lower_by_eV": {"HSE06": 1.92, "r²SCAN+rVV10": 2.07}, "method": "HSE06", "net_spin_μB": 0, "structure": "One S lies 1.00 Å outwards and 0.63 Å sideways from a site of S, with 1 C at 1.65 Å and 1 Mo at 2.66 Å. From it, that site's other neighbours are 2 Mo at 3.42 Å. One C lies 0.41 Å inwards and 0.21 Å sideways from a site of S, with 1 S at 1.65 Å and 3 Mo at 2.09 (×2) and 2.22 Å."}, "run_times": ["r²SCAN+rVV10 single point in our DFT code (48 atoms): 16 s on 4 vCPUs (AMD EPYC).", "r²SCAN+rVV10 rough relaxations of the search, up to eight in turn, in our DFT code, 25 runs (49 atoms): 58 to 1,243 s each on 4 vCPUs (AMD EPYC, Intel Xeon).", "relaxations with a learned potential, and not DFT (49 atoms): 9 s on one shared H100.", "relaxations with the learned potential PET-MAD, and not DFT (49 atoms): 88 s on 16 vCPUs (Intel Xeon).", "r²SCAN+rVV10 single point in our DFT code, 7 runs (108 to 109 atoms): 25 to 96 s each on 16 vCPUs (AMD EPYC, Intel Xeon).", "r²SCAN+rVV10 relaxation in our DFT code, 17 runs (109 atoms): 39 to 474 s each on 16 vCPUs (AMD EPYC, Intel Xeon).", "HSE06 single point in our DFT code (108 atoms): 13 s on one H200.", "HSE06 relaxation in our DFT code, 8 runs (109 atoms): 13 to 22 s each on one H200.", "HSE06 relaxation in our DFT code, 7 runs (109 atoms): 11 to 25 s each on one H100.", "r²SCAN+rVV10 search for a lower electronic state in our DFT code, 9 runs (109 atoms): 159 to 1,087 s each on 16 vCPUs (AMD EPYC, Intel Xeon).", "HSE06 search for a lower electronic state in our DFT code, 2 runs (109 atoms): 39 to 72 s each on one H100.", "HSE06 search for a lower electronic state in our DFT code, 4 runs (109 atoms): 29 to 37 s each on one H200.", "screened hybrid single point in our DFT code (108 atoms): 22 s on one H200.", "screened hybrid single point with a search for a lower electronic state in our DFT code, 4 runs (109 atoms): 30 to 79 s each on one H200.", "rev-vdW-DF2 single point in our DFT code (108 atoms): 21 s on 16 vCPUs (AMD EPYC).", "rev-vdW-DF2 relaxation with a search for a lower electronic state in our DFT code, 5 runs (109 atoms): 59 to 228 s each on 16 vCPUs (AMD EPYC, Intel Xeon).", "r²SCAN+rVV10 spin–orbit single point in our DFT code (108 atoms): 10 s on one H200.", "r²SCAN+rVV10 spin–orbit single point with a search for a lower electronic state in our DFT code, 4 runs (109 atoms): 14 to 28 s each on one H200.", "screened hybrid single point with a search for a lower electronic state in our DFT code (109 atoms): 45 s on one H100.", "r²SCAN+rVV10 spin–orbit single point with a search for a lower electronic state in our DFT code (109 atoms): 19 s on one H100."]}